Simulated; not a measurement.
{"formula": "LaAgSb2", "space_group": "P4/nmm", "property": "the elastic constants, and the bulk, shear and Young's moduli", "method": {"name": "small strains, starting from the crystal as relaxed in rVV10", "program": "VASP 6.6.1", "run_in": "rVV10", "as_run": ["VASP strained the relaxed crystal, in rVV10."], "in_general": "The cell is strained slightly along each independent direction, its atoms are relaxed, and the elastic constants are read from the stresses, in the ground state's own method and magnetic order. The moduli are Hill's means for a dense polycrystal at 0 K. They say how a perfect crystal gives at first, and nothing of when it yields or breaks. Our DFT code, VASP or ABINIT gives the forces and stresses, and our own scripts fit the constants to them. Outside our DFT code they also relax the atoms, and they correct VASP's stress for its cutoff."}, "notes": ["VASP strained the relaxed crystal, in rVV10."], "caution": "Some of these results are doubtful; see the notes after them.", "values": {"bulk_modulus_in_GPa": 60, "shear_modulus_in_GPa": 27, "Young's_modulus_in_GPa": 71}, "structure": {"origin_choice": 2, "cell": {"a": 4.49, "c": 10.954}, "sites": [["La", "2c", 0.25, 0.25, 0.2589], ["Ag", "2a", 0.75, 0.25, 0], ["Sb", "2b", 0.75, 0.25, 0.5], ["Sb", "2c", 0.25, 0.25, 0.8277]], "relaxed_in": "rVV10", "starting_structure": "a calculated one from the Materials Project"}, "notes_on_the_results": {"notes": ["Elastic constants in GPa (atoms relaxed under strains of about 2%, x along a and y in the plane of a and b): C₁₁ = 102, C₁₂ = 47.9, C₁₃ = 43.4, C₃₃ = 74.6, C₄₄ = 25.5, C₆₆ = 41.4.", "A polycrystal, by Hill's mean: bulk modulus 60.0 GPa, shear modulus 27.2 GPa, Young's modulus 71.0 GPa, Poisson's ratio 0.30.", "A strain moves atoms by up to 0.10 Å, so a constant may depend on the strain's size."]}, "run_times": {"this_calculation": ["The learned potential PET-OMat, finite-difference Hessian to precondition DFT's relaxation, 5 runs (8 atoms): 9 to 13 s each on 4 vCPUs, summing to 57 s.", "VASP, rVV10 relaxation in a fixed cell for the elastic constants, 5 runs (8 atoms, 1,575 k-points): from 8.6 min (2 steps) to 2.2 h (7 steps) on 16 vCPUs, summing to 5.3 h.", "VASP, rVV10 single point for the elastic constants (8 atoms, 1,575 k-points): 5.5 min on 16 vCPUs (Intel Xeon).", "Together these used 86 vCPU-hours."]}}